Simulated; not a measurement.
{"title": "Dissociative adsorption, on bare Ni(111): CoCp(CO)₂ dissociates at its bond to CO", "sort": "dissociative adsorption", "process": "Steps of this sort occur in chemical vapour and atomic layer deposition. These molecules and this surface are one of many combinations that were calculated for comparison, and need not be a working process.", "equation": "CoCp(CO)₂ → Co(C₅H₅)(CO)* + CO*", "notation": "A star marks what is bound to the surface. Cp is cyclopentadienyl and CO is carbonyl.", "surface": "bare Ni(111)", "molecules": ["CoCp(CO)₂, dicarbonyl(cyclopentadienyl)cobalt"], "series": [{"series": "on several surfaces: CoCp(CO)₂ dissociates at its bond to CO", "what_changes": "the surface", "here": "bare Ni(111)"}], "method": {"slab": "The slab was cut from the bulk crystal, with 4 atomic layers. The lowest 2 are held at the bulk's places. The cell has r²SCAN+rVV10's own lattice constants. For this record DFT relaxed all but the 32 held atoms of the slab's 64 (Ni₆₄), in a periodic cell of 9.80 by 9.80 Å at 120° (0.83 nm²) that is 22.5 Å high.", "dft": "Plane-wave PAW DFT in our DFT code, with a cutoff of 540 eV (around which the plane waves fade out), a 3×3 mesh of k-points shifted from Γ by 0.5 and 0.5 of a step, Gaussian smearing of 0.2 eV and a dipole correction. Each gas is one molecule in a box, at the same cutoff. Structures were converged on r²SCAN+rVV10's own forces, to 0.03 eV/Å unless a doubt says otherwise, by our optimiser, in which a learned potential only chooses the next point. Each energy is then a single point with a search for lower electronic states, magnetic ones included. That search keeps the metal's magnetic order.", "search": "Paths were searched with the potential PET-MAD (PET-MAD-S 1.6, learned from r²SCAN without spin), with D3(BJ) added. From 4 choices of reacting atoms it relaxed 224 poses with the bonds half made, tried to climb from 32 of them to saddles, and drove the bonds from 20 other starts, and found 23 paths, repeats included. The choices were of these sorts: over one Ni atom; with the molecule's Co brought to a Ni atom bonded to nine Ni, and its C to a Ni atom bonded to nine Ni. A second learned potential made 151 further searches for saddles and relaxed 200 poses of the adsorbed gas. 9 of the lowest paths were then tried in DFT. The record gives one that runs downhill from the gas if there is one, and otherwise the lowest, preferring those without side reactions. Each saddle has a negative curvature in DFT, and was followed down on both sides. A lower path, or another reaction altogether, may exist. Any barrier between the gas and the path's start wasn't searched for in DFT.", "zero_point_terms": "They are harmonic, from the vibrations of 17 atoms at and around the reacting bonds, with all the others held. Each is for r²SCAN+rVV10's own states, and needn't suit a method whose value is between others.", "warnings": "The optimiser's points go through the program's interface for dynamics, which can warn of a trajectory's energy whenever the search jumps to an unrelated structure. A real change of electronic state at a given structure shows against its single point, and is then listed as a doubt."}, "known_errors": ["This sort of step missed our check against measurements. Against 10 barriers from the gas to the dissociation of H₂, CH₄ and NH₃ on elemental metals, derived from experiments, r²SCAN+rVV10 was off by 0.34 eV on average (55% of their mean size), and too low in 9. Of 24 differences over 0.3 eV between those cases, r²SCAN+rVV10 had the right sign in 24, and was off by 0.26 eV (35%) on average. Most of the references are for a rigid face, where ours relaxes. That of H₂ on Ru is on the way in from the gas, where ours is a later saddle. No precursor was checked.", "In 97 random steps of this kind, searched with one potential, a second search with twice the tries found a path more than 0.1 eV lower, or one with no barrier, in 16, where barriers averaged 0.9 eV. Three slower ones hadn't ended, and neither search can find a mechanism that wasn't among its routes.", "On our structures, mostly of non-metals, VASP's single points repeated 133 of r²SCAN+rVV10's barriers to 0.008 eV on average (1% of their mean size), and 159 reaction energies to 0.012 eV (1%). A finer k-mesh moved such values by under 0.01 eV on average (under 1%), and by 0.17 eV at most.", "Energies are electronic ones, extrapolated to no smearing, with no zero-point, thermal or entropy terms and no spin–orbit coupling. They hold for this slab and coverage, and the slab's size wasn't varied for this case."], "reacting_bonds": {"site_and_mechanism": "with the molecule's Co brought to a Ni atom bonded to nine Ni, and its C to a Ni atom bonded to nine Ni", "bonds_to_break": ["Co65–C76"], "pairs_that_the_search_drew_together": ["Co65–Ni51", "C76–Ni52"]}, "outcome": "One saddle was found on the path.", "values": [{"quantity": "barrier", "definition": "The energy of the saddle less that of the adsorbed complex. The path itself starts 0.12 eV above the latter, and no barrier between those two was calculated.", "eV": {"r²SCAN+rVV10": 0.13, "rev-vdW-DF2": 0.06, "RPBE": 0.01}, "agreement": "The slab's 2 methods with dispersion span 0.07 eV, or 54% of r²SCAN+rVV10's value.", "zero_point_term_to_add_eV": {"r²SCAN+rVV10": -0.02}}, {"quantity": "saddle's energy from the gas", "definition": "The energy of the saddle less that of the reactants apart. It's negative where the saddle lies below the gas's level.", "eV": {"r²SCAN+rVV10": -2.72, "rev-vdW-DF2": -2.35, "RPBE": -0.36}, "zero_point_term_to_add_eV": {"r²SCAN+rVV10": -0.07}}, {"quantity": "reverse barrier", "definition": "The energy of the saddle less that of the path's end.", "eV": {"r²SCAN+rVV10": 0.57, "rev-vdW-DF2": 0.6, "RPBE": 0.69}, "agreement": "The slab's 2 methods with dispersion span 0.03 eV, or 5% of r²SCAN+rVV10's value.", "zero_point_term_to_add_eV": {"r²SCAN+rVV10": -0.01}}, {"quantity": "adsorption energy", "definition": "The energy of the adsorbed complex less that of the reactants apart. It's negative where the gas binds, before it reacts. Only places near the reacting sites were searched.", "eV": {"r²SCAN+rVV10": -2.85, "rev-vdW-DF2": -2.4, "RPBE": -0.37}, "zero_point_term_to_add_eV": {"r²SCAN+rVV10": -0.05}}, {"quantity": "reaction energy", "definition": "The energy of the path's end less that of the reactants apart. It's negative where the step releases energy. The product is the minimum in which this path ends, and may not be the lowest.", "eV": {"r²SCAN+rVV10": -3.29, "rev-vdW-DF2": -2.95, "RPBE": -1.05}, "zero_point_term_to_add_eV": {"r²SCAN+rVV10": -0.06}}, {"quantity": "reaction energy to the lowest product found", "definition": "The same equation's energy, to the lowest product of a separate search over sites and conformers, which a learned potential proposed and DFT relaxed. No path to that product was calculated. This case's series take this value. Its route or site, before it relaxed: over one Ni atom. In it C78 is bonded to O79, Ni63, Ni52 and Ni51.", "eV": {"r²SCAN+rVV10": -3.39, "rev-vdW-DF2": -3.08, "RPBE": -1.22}}], "rate_constants": {"about": "log₁₀ of rates in s⁻¹ over one saddle at one site, by harmonic transition-state theory. Each takes its method's energies, and r²SCAN+rVV10's quantum vibrations of the atoms that the zero-point terms cover, with those under 50 cm⁻¹ raised to that. The spread is that of the methods with dispersion. It isn't the whole error, since tunnelling, other paths, anharmonic motion and the other atoms' entropy are left out. None is given where a barrier is too low for the theory, or from a molecule that the method binds by under 3kT. They haven't been checked against measurements, and aren't rates of growth or etching.", "tables": [{"of": "From the adsorbed complex over the saddle. The molecule can desorb instead, so this doesn't rank gases by how readily they react.", "rates": [{"celsius": 100, "log10_per_second": {"r²SCAN+rVV10": 11.1, "rev-vdW-DF2": null, "RPBE": null}}, {"celsius": 200, "log10_per_second": {"r²SCAN+rVV10": 11.5, "rev-vdW-DF2": null, "RPBE": null}}, {"celsius": 300, "log10_per_second": {"r²SCAN+rVV10": 11.7, "rev-vdW-DF2": null, "RPBE": null}}, {"celsius": 400, "log10_per_second": {"r²SCAN+rVV10": 11.9, "rev-vdW-DF2": null, "RPBE": null}}]}, {"of": "Backwards from the path's end over the saddle.", "rates": [{"celsius": 100, "log10_per_second": {"r²SCAN+rVV10": 4.6, "rev-vdW-DF2": 4.2, "RPBE": 2.9}, "spread_in_decades": 0.4}, {"celsius": 200, "log10_per_second": {"r²SCAN+rVV10": 6.2, "rev-vdW-DF2": 5.9, "RPBE": 4.9}, "spread_in_decades": 0.3}, {"celsius": 300, "log10_per_second": {"r²SCAN+rVV10": 7.2, "rev-vdW-DF2": 7.0, "RPBE": 6.2}, "spread_in_decades": 0.2}, {"celsius": 400, "log10_per_second": {"r²SCAN+rVV10": 8.0, "rev-vdW-DF2": 7.8, "RPBE": 7.1}, "spread_in_decades": 0.2}]}]}, "notes": ["In the potential, 2 of the 23 paths that were found reached the product with no saddle."], "states": {"about": "All of these are r²SCAN+rVV10's, unless a key names another method. An atom's number is its place in the cell, and a bonded neighbour is any atom within about 1.3 times the sum of the covalent radii, which at a saddle can be a mere contact. Energies count from the surface before the step, with any arriving gas far away. An imaginary wavenumber is from DFT's curvature along a direction that the optimiser's model gave, so its size is a lower limit. Atoms' moments are Hirshfeld's. Where a molecule has no bound empty level, its LUMO is a state of its box. A d band's centre is taken from 10 eV below the Fermi level to 5 eV above. The dipole is the whole cell's, and is positive where its positive end is on top.", "in_order": [{"state": "the surface before the step", "is": "a minimum", "bonded_neighbours_Å": {"Ni51": "9 Ni at 2.44 to 2.45", "Ni52": "9 Ni at 2.44 to 2.45"}, "bader_charges_e": {"Ni51": -0.03, "Ni52": -0.03}, "moments_muB": {"cell": 50.64, "Ni51": 0.81, "Ni52": 0.81}, "work_function_eV": 4.99, "d_band_centres_from_the_fermi_level_eV": {"Ni51": -1.93, "Ni52": -1.93}, "cell's_moment_by_method_muB": {"r²SCAN+rVV10": 50.6, "rev-vdW-DF2": 41.1, "RPBE": 41.9}, "dipole_e_Å": 0.0}, {"state": "the arriving gas", "is": "a molecule of CoC₇H₅O₂", "lengths_Å": {"Co65–C76": 1.71}, "bonded_neighbours_Å": {"Co65": "C76 1.71, C78 1.71, C67 2.05, C70 2.06, C69 2.09, C66 2.09, C68 2.09", "C76": "O77 1.15, Co65 1.71"}, "bader_charges_e": {"Co65": 0.68, "C76": 0.97}, "homo_lumo_gap_eV": {"r²SCAN+rVV10": 3.02}}, {"state": "the adsorbed complex", "is": "a minimum off the path, the lowest that was found with the gas whole, which may lie at another site", "energy_eV": -2.85, "lengths_Å": {"Co65–C76": 1.86, "C78–Ni51": 1.93, "C76–Ni63": 1.93}, "bonded_neighbours_Å": {"Ni51": "C78 1.93, 9 Ni at 2.42 to 2.57, Co65 2.44", "Ni63": "C76 1.93, 9 Ni at 2.42 to 2.57, Co65 2.44", "Co65": "C76 1.86, C78 1.86, C67 2.07, C66 2.08, C68 2.09, C70 2.10, C69 2.13, Ni51 2.44, Ni63 2.44, Ni52 2.67", "C76": "O77 1.23, Co65 1.86, Ni63 1.93, Ni52 2.03, Ni64 2.08", "C78": "O79 1.23, Co65 1.86, Ni51 1.93, Ni52 2.03, Ni56 2.07"}, "bader_charges_e": {"Ni51": 0.04, "Ni63": 0.04, "Co65": 0.64, "C76": 0.46, "C78": 0.46, "sum over the atoms from the gas": -0.88}, "moments_muB": {"cell": 48.77, "Ni51": 0.42, "Ni63": 0.42, "Co65": 0.15, "C76": -0.04, "C78": -0.04}, "work_function_eV": 4.13, "dipole_e_Å": 0.4, "other_bonds_since_the_reactants": "Ni51–C78, Ni52–Co65, Ni52–C78, Ni56–C78, Ni56–O79, Ni63–Co65, Ni63–C76, Ni64–C76 and 1 more formed"}, {"state": "the path's start", "is": "a minimum", "energy_eV": -2.73, "lengths_Å": {"Co65–C76": 1.96, "Co65–Ni51": 2.77, "C76–Ni52": 1.96}, "other_bonds_since_the_reactants": "Ni49–C76, Ni49–O77, Ni51–C78, Ni52–Co65, Ni52–C78, Ni56–C78, Ni56–O79, Ni63–Co65 and 1 more formed"}, {"state": "the saddle", "is": "a saddle", "energy_eV": -2.72, "lengths_Å": {"Co65–C76": 2.15, "Co65–Ni51": 2.64, "C76–Ni52": 1.93}, "imaginary_wavenumber_per_cm": 64, "bonded_neighbours_Å": {"Ni51": "C78 1.91, 9 Ni at 2.44 to 2.53, Co65 2.64", "Ni52": "C76 1.93, C78 2.02, Co65 2.42, 9 Ni at 2.44 to 2.59", "Co65": "C78 1.86, C70 2.07, C66 2.08, C69 2.11, C67 2.11, C68 2.14, C76 2.15, Ni63 2.34, Ni52 2.42, Ni51 2.64", "C76": "O77 1.21, Ni64 1.88, Ni52 1.93, Ni49 2.14, Co65 2.15"}, "bader_charges_e": {"Ni51": 0.07, "Ni52": 0.16, "Co65": 0.63, "C76": 0.55, "sum over the atoms from the gas": -0.78}, "moments_muB": {"cell": 49.11, "Ni51": 0.4, "Ni52": 0.23, "Co65": 0.6, "C76": -0.04}, "work_function_eV": 4.31, "dipole_e_Å": 0.31, "other_bonds_since_the_reactants": "Ni49–C76, Ni51–C78, Ni52–C78, Ni56–C78, Ni56–O79, Ni63–Co65 and Ni64–C76 formed"}, {"state": "the path's end", "is": "a minimum", "energy_eV": -3.29, "lengths_Å": {"Co65–C76": 3.38, "Co65–Ni51": 2.37, "C76–Ni52": 2.01}, "bonded_neighbours_Å": {"Ni51": "C78 1.94, Co65 2.37, 9 Ni at 2.42 to 2.57", "Ni52": "C78 2.01, C76 2.01, 9 Ni at 2.43 to 2.64, Co65 2.71", "Co65": "C78 1.82, C66 2.07, C70 2.07, C67 2.10, C69 2.11, C68 2.12, Ni63 2.30, Ni51 2.37, Ni52 2.71, Ni62 2.73", "C76": "O77 1.18, Ni49 1.87, Ni64 1.94, Ni52 2.01"}, "bader_charges_e": {"Ni51": 0.03, "Ni52": 0.2, "Co65": 0.56, "C76": 0.68, "sum over the atoms from the gas": -0.74}, "moments_muB": {"cell": 49.17, "Ni51": 0.48, "Ni52": 0.27, "Co65": 0.82, "C76": -0.04}, "work_function_eV": 4.55, "dipole_e_Å": 0.2, "other_bonds_since_the_reactants": "Ni49–C76, Ni51–C78, Ni52–Co65, Ni52–C78, Ni56–C78, Ni56–O79, Ni62–Co65, Ni63–Co65 and 1 more formed"}]}, "structures": {"about": "Positions in Å of the reacting groups and the atoms that hold them, with the vacuum along +z. The slab is periodic in its plane, so two bonded atoms may be printed a cell apart. The minima and saddles are r²SCAN+rVV10's.", "the path's start": "Ni49 0.00 5.72 12.04; Ni51 2.40 1.43 12.09; Ni52 1.27 3.59 12.06; Ni56 3.75 3.57 12.05; Ni62 1.23 -0.72 11.96; Ni63 -0.05 1.34 11.93; Ni64 -1.19 3.51 12.09; Co65 0.57 2.32 13.98; C66 0.70 2.62 16.03; C67 -0.67 2.52 15.66; C68 -0.89 1.23 15.10; C69 0.35 0.53 15.11; C70 1.33 1.39 15.69; H71 1.18 3.49 16.46; H72 -1.41 3.30 15.75; H73 -1.82 0.85 14.72; H74 0.52 -0.47 14.75; H75 2.38 1.16 15.81; C76 -0.02 4.11 13.45; O77 -0.07 5.13 14.12; C78 2.38 2.74 13.47; O79 3.31 3.21 14.11", "the saddle": "Ni49 0.00 5.71 12.02; Ni51 2.41 1.43 12.09; Ni52 1.26 3.58 12.10; Ni56 3.75 3.57 12.04; Ni62 1.23 -0.72 11.97; Ni63 -0.05 1.35 11.93; Ni64 -1.20 3.52 12.08; Co65 0.72 2.16 13.98; C66 0.67 2.53 16.03; C67 -0.66 2.29 15.58; C68 -0.71 0.98 15.03; C69 0.58 0.40 15.14; C70 1.44 1.37 15.75; H71 1.04 3.45 16.45; H72 -1.47 3.00 15.60; H73 -1.59 0.50 14.62; H74 0.87 -0.58 14.80; H75 2.49 1.24 15.94; C76 -0.03 4.10 13.43; O77 -0.08 4.98 14.26; C78 2.43 2.71 13.50; O79 3.39 3.21 14.08", "the path's end": "Ni49 0.02 5.64 12.01; Ni51 2.50 1.39 11.97; Ni52 1.18 3.46 12.24; Ni56 3.72 3.56 12.06; Ni62 1.24 -0.68 12.03; Ni63 -0.07 1.37 11.93; Ni64 -1.24 3.54 12.04; Co65 1.13 1.32 13.90; C66 0.96 1.80 15.90; C67 -0.32 1.41 15.42; C68 -0.22 0.07 14.96; C69 1.12 -0.38 15.15; C70 1.85 0.69 15.73; H71 1.22 2.77 16.28; H72 -1.19 2.03 15.38; H73 -1.03 -0.52 14.55; H74 1.51 -1.36 14.90; H75 2.91 0.68 15.97; C76 -0.15 4.40 13.41; O77 -0.25 4.49 14.58; C78 2.42 2.54 13.53; O79 3.32 3.18 14.08"}, "run_times": ["search for the step's paths with the learned potential PET-MAD and D3(BJ) (79 atoms): 4,804 s on 16 vCPUs (AMD EPYC).", "first guesses at the step's saddles with the learned potential PET-MAD and D3(BJ) (79 atoms): 274 s on 16 vCPUs (Intel Xeon).", "searches for saddles and their ends with a learned potential, and not DFT, 3 runs (79 atoms): 22 to 62 s each on one shared H100.", "turning groups about their bonds, with no energies: 3 s on 4 vCPUs (Intel Xeon).", "relaxations with a learned potential, and not DFT, 2 runs (79 atoms): 46 to 54 s each on one shared H100.", "checks of the proposed structures with the learned potential PET-MAD and D3(BJ), 2 runs (79 atoms): 22 to 155 s each on 8 vCPUs (AMD EPYC).", "r²SCAN+rVV10 relaxation in our DFT code, with the learned potential PET-MAD choosing the steps, 9 runs (64 to 79 atoms): 481 to 3,168 s each on 16 vCPUs (AMD EPYC, Intel Xeon).", "r²SCAN+rVV10 single point in our DFT code, with a search for lower electronic states, 12 runs (64 to 79 atoms): 483 to 2,090 s each on 16 vCPUs (AMD EPYC, AMD EPYC 9755, Intel Xeon).", "r²SCAN+rVV10 relaxation of a molecule in our DFT code, with the learned potential PET-MAD choosing the steps, 2 runs (15 atoms): 43 to 126 s each on 8 vCPUs (AMD EPYC).", "r²SCAN+rVV10 single point of a molecule in our DFT code, with a search for lower electronic states (15 atoms): 55 s on 8 vCPUs (AMD EPYC).", "r²SCAN+rVV10 search for saddles and their ends in our DFT code, with the learned potential PET-MAD choosing the steps (79 atoms): 10,220 s on 16 vCPUs (AMD EPYC).", "search for the lowest product with the learned potential PET-MAD and D3(BJ) (79 atoms): 406 s on 16 vCPUs (AMD EPYC).", "rev-vdW-DF2 single point in our DFT code, with a search for lower electronic states, 2 runs (64 to 79 atoms): 174 to 186 s each on 16 vCPUs (AMD EPYC).", "RPBE single point in our DFT code, with a search for lower electronic states, 2 runs (64 to 79 atoms): 444 to 524 s each on 16 vCPUs (Intel Xeon).", "rev-vdW-DF2 single point of a molecule in our DFT code, with a search for lower electronic states (15 atoms): 26 s on 8 vCPUs (AMD EPYC).", "RPBE single point of a molecule in our DFT code, with a search for lower electronic states (15 atoms): 24 s on 8 vCPUs (AMD EPYC).", "rev-vdW-DF2 single points on 3 structures in our DFT code, with a search for lower electronic states (79 atoms): 717 s on 16 vCPUs (AMD EPYC).", "RPBE single points on 3 structures in our DFT code, with a search for lower electronic states (79 atoms): 758 s on 16 vCPUs (Intel Xeon).", "r²SCAN+rVV10 force constants by finite differences in our DFT code, 4 runs (64 to 79 atoms): 980 to 13,837 s each on 16 vCPUs (Intel Xeon).", "r²SCAN+rVV10 force constants by finite differences in our DFT code (15 atoms): 540 s on 8 vCPUs (AMD EPYC)."]}